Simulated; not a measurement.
{"formula": "Hg3CdS4", "space_group": "I-42m", "property": "phonon spectrum", "method": {"name": "harmonic phonons by finite displacements in r²SCAN+rVV10", "program": "The DFT code for the forces and phonopy 4.13 for the dynamical matrices, with our own scripts for the force constants, their interpolation and the sums", "known_error": "In our tests of r²SCAN on insulators without moments, the highest optical frequency at Γ, without any longitudinal shift, was typically 1.3% from the measured one (91 crystals) and the entropy at 298 K 1.2% (62), with nine in ten within about 6 and 4%, but one soft polar mode was 30% too low. Those tests had phonopy's usual interpolation, and not this one, which hasn't been tested against measurement. It's least sure for the softest sound waves, which it can make too stiff or too soft, and so for the displacements, above all in layers, chains or molecules."}, "notes": ["The force constants are from frozen waves at 4 distinct wavevectors, on a superlattice that is at least 11 Å across. The softest waves were calculated again with more k-points.", "The band gap in r²SCAN+rVV10 is too small for Born charges, so the LO–TO splitting is left out near Γ, and the top of each band of modes may be too low. So may the highest frequency, and any gap between the bands may be too wide or not be real.", "The sums over the modes are given whether or not the crystal survives to each temperature, and leave out anharmonicity and thermal expansion.", "An instability between the calculated wavevectors could be missed, as could a weak one to a uniform strain.", "The Debye temperature is that of a Debye spectrum with the same mean frequency, and can lie far from the usual one, which rests on the sound waves.", "Wavevectors q are in the reciprocal axes of the conventional cell.", "The values leave out spin–orbit coupling.", "The remaining notes are on the crystal's structure and ground state.", "The ground state's two gaps alone don't show whether spin–orbit coupling has inverted the bands."], "caution": "Some of these results are doubtful; see the notes after them.", "values": {"has_imaginary_modes": false, "highest_frequency_cm-1": 296, "optical_frequencies_at_gamma_cm-1": [19, 19, 23, 36, 42, 42, 104, 104, 111, 187, 187, 187, 261, 261, 267, 271, 274, 274, 278, 282, 285], "frequencies_at_zone_boundary_cm-1": {"q = (0, 0, 1)": [13, 17, 17, 22, 22, 30, 37, 37, 74, 91, 113, 113, 224, 224, 239, 239, 259, 261, 265, 268, 268, 279, 281, 283], "q = (1/2, 1/2, 0)": [18, 18, 21, 22, 24, 32, 40, 44, 87, 100, 104, 106, 218, 218, 223, 230, 233, 246, 260, 263, 280, 288, 292, 296], "q = (1/2, 0, 1/2)": [23, 23, 26, 28, 31, 37, 44, 48, 79, 94, 103, 104, 218, 232, 239, 243, 248, 257, 269, 269, 277, 278, 285, 289]}, "dispersion_cm-1": {"(ζ, 0, 0)": {"ζ = 0": [0, 0, 0, 19, 19, 23, 36, 42, 42, 104, 104, 111, 187, 187, 187, 261, 261, 267, 271, 274, 274, 278, 282, 285], "ζ = 1/4*": [16, 19, 19, 25, 26, 36, 38, 47, 49, 103, 104, 109, 202, 205, 216, 249, 251, 266, 268, 269, 271, 282, 286, 290], "ζ = 1/2*": [21, 21, 26, 28, 30, 38, 41, 50, 76, 97, 99, 107, 225, 232, 234, 240, 254, 260, 263, 267, 270, 283, 285, 289], "ζ = 3/4*": [17, 20, 24, 26, 28, 35, 38, 43, 77, 92, 106, 111, 227, 229, 240, 241, 254, 261, 265, 265, 274, 278, 282, 285], "ζ = 1": [13, 17, 17, 22, 22, 30, 37, 37, 74, 91, 113, 113, 224, 224, 239, 239, 259, 261, 265, 268, 268, 279, 281, 283]}, "(ζ, ζ, 0)": {"ζ = 0": [0, 0, 0, 19, 19, 23, 36, 42, 42, 104, 104, 111, 187, 187, 187, 261, 261, 267, 271, 274, 274, 278, 282, 285], "ζ = 1/8*": [13, 14, 17, 25, 25, 28, 37, 41, 48, 104, 105, 110, 195, 196, 204, 253, 258, 264, 268, 270, 273, 282, 284, 289], "ζ = 1/4*": [15, 21, 23, 27, 27, 36, 38, 45, 61, 101, 105, 109, 209, 215, 236, 240, 250, 250, 259, 261, 274, 284, 291, 294], "ζ = 3/8*": [16, 22, 22, 26, 29, 31, 41, 43, 78, 100, 106, 107, 216, 227, 229, 230, 237, 250, 251, 267, 272, 288, 293, 296], "ζ = 1/2": [18, 18, 21, 22, 24, 32, 40, 44, 87, 100, 104, 106, 218, 218, 223, 230, 233, 246, 260, 263, 280, 288, 292, 296]}, "(0, 0, ζ)": {"ζ = 0": [0, 0, 0, 19, 19, 23, 36, 42, 42, 104, 104, 111, 187, 187, 187, 261, 261, 267, 271, 274, 274, 278, 282, 285], "ζ = 1/4*": [8, 8, 20, 20, 22, 23, 36, 40, 40, 106, 106, 110, 191, 191, 197, 259, 259, 266, 271, 273, 273, 278, 283, 286], "ζ = 1/2*": [15, 15, 19, 21, 21, 32, 37, 37, 47, 105, 109, 109, 203, 203, 221, 254, 254, 262, 270, 271, 271, 279, 284, 286], "ζ = 3/4*": [15, 18, 18, 21, 21, 31, 37, 37, 64, 98, 112, 112, 216, 216, 245, 245, 246, 260, 268, 269, 269, 279, 284, 285], "ζ = 1": [13, 17, 17, 22, 22, 30, 37, 37, 74, 91, 113, 113, 224, 224, 239, 239, 259, 261, 265, 268, 268, 279, 281, 283]}}, "density_of_states": {"bin_width_cm-1": 20, "percent_of_modes": [4, 23, 6, 2, 4, 10, 0, 0, 0, 0, 4, 10, 13, 11, 12]}, "mean_frequency_cm-1": 154, "mean_frequency_by_element_cm-1": {"Hg": 55, "Cd": 97, "S": 242}, "debye_temperature_of_the_mean_frequency_K": 295, "widest_gap_cm-1": 74, "branch_groups": [{"branches": 12, "range_cm-1": [0, 113], "kinetic_energy_percent": {"Hg": 71, "Cd": 22}}, {"branches": 12, "range_cm-1": [187, 296], "kinetic_energy_percent": {"S": 93}}], "zero_point_energy_meV_per_atom": 28.6, "vibrational_free_energy_meV_per_atom": {"50 K": 26, "100 K": 17, "200 K": -11, "298 K": -51, "600 K": -215, "1000 K": -492}, "vibrational_entropy_J_per_K_mol_atoms": {"50 K": 11.6, "100 K": 20.7, "200 K": 34.0, "298 K": 43.1, "600 K": 59.9, "1000 K": 72.5}, "isochoric_heat_capacity_J_per_K_mol_atoms": {"50 K": 10.6, "100 K": 16.2, "200 K": 21.7, "298 K": 23.4, "600 K": 24.5, "1000 K": 24.8}, "isochoric_specific_heat_at_298_K_J_per_g_K": 0.222, "mean_on_site_force_constant_N_per_m": {"Hg": 68, "Cd": 95, "S": 118}, "rms_displacement_along_one_axis_at_298_K_Å": {"Hg": 0.206, "Cd": 0.154, "S": 0.148}, "rms_displacement_along_one_axis_at_0_K_Å": {"Hg": 0.051, "Cd": 0.049, "S": 0.055}, "rms_displacement_by_axis_at_298_K_Å": {"Hg": {"c": 0.206, "perpendicular to c": 0.205}, "Cd": {"c": 0.155, "perpendicular to c": 0.154}, "S": {"c": 0.148, "perpendicular to c": 0.147}}}, "structure": {"cell": {"a": 5.883, "c": 11.767}, "sites": [["Hg", "2a", 0, 0, 0], ["Hg", "4d", 0, 0.5, 0.25], ["Cd", "2b", 0, 0, 0.5], ["S", "8i", 0.2484, 0.2484, 0.3758]], "relaxed_in": "r²SCAN+rVV10", "starting_structure": "a calculated one from the Alexandria database"}, "ground_state": {"method": "r²SCAN+rVV10", "program": "dft", "energy_above_hull_meV_per_atom": 35, "magnetic_order": "none"}, "notes_on_the_results": {"notes": ["For the interpolation, each force constant is shared among its pair's periodic images, with weights that fall as the seventh power of their distance, and the shares are then adjusted to meet Born and Huang's conditions of rotational invariance and zero stress. That leaves the modes at the superlattice's own wavevectors as they were calculated.", "With so small a gap the electrons are smeared by 0.15 eV, as a metal's are, which can put some of them across it.", "The zone's boundary is listed only where a wave doubles the cell. The softest mode there has 94% of its kinetic energy on Hg, and moves the atoms mostly along c. Hg moves furthest.", "The dispersion's lines are in the reciprocal axes of the conventional cell, and run from Γ up to the wave that doubles the primitive cell. A point with * is interpolated, which is least sure for the lowest branches, and can make a real mode imaginary, or an imaginary one real. Without the LO–TO splitting, its longitudinal modes may be too low at ζ = 0, and any interpolated point is less sure.", "The remaining notes are on the crystal's structure and ground state.", "In r²SCAN+rVV10, a gap as narrow as this crystal's is often half the real one, or less."]}, "run_times": {"this_property": ["r²SCAN+rVV10 single point (8 atoms, 576 k-points): 52 s on 4 vCPUs (Intel Xeon).", "r²SCAN+rVV10 single point, 47 runs: from 18 s (8 atoms, 1,024 k-points) to 1.8 min (16 atoms, 512 k-points) on 16 vCPUs (AMD EPYC), summing to 47 min.", "phonopy, phonon spectrum and thermal properties from given force constants (8 atoms): 1 s on 4 vCPUs (AMD EPYC).", "phonopy, phonon spectrum and thermal properties from given force constants (8 atoms): 1 s on 1 vCPU (Intel Xeon).", "phonopy, phonon density of states from given force constants (8 atoms): 1 s on 1 vCPU (Intel Xeon).", "phonopy, phonon dispersion from given force constants (8 atoms): 1 s on 1 vCPU (Intel Xeon).", "Together these used 13 vCPU-hours."]}}